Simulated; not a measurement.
{"formula": "Ra3AmTa2O9", "space_group": "P-3m1", "property": "band gap", "method": {"name": "HSE06, without phonons or spin–orbit coupling", "program": "our DFT code", "known_error": "We have no test on such magnets, and in our tests on four magnetic dioxides of actinides HSE06 missed the measured gap by 0.3 eV on average."}, "notes": ["The least direct gap is taken within one spin.", "With americium this gap may depend on the code: in our one test, of its diiodide, VASP's was 0.4 eV narrower than our DFT code's.", "HSE06 with spin–orbit coupling isn't set up here for magnets.", "Spin–orbit coupling, which is left out, splits a partly filled f shell, and may change this gap markedly.", "The remaining notes are on the crystal's structure and ground state.", "Nearly all the compounds of Am and Ra from which the hull is built are copies of like elements' compounds, so a missing competing phase is likelier than usual.", "A partly filled 5f shell has several states in r²SCAN, and a calculation can end in one that is up to 0.1 eV per atom above the lowest, with another gap and another ranking of the magnetic orders. In our tests against measurement, r²SCAN bound trivalent americium too weakly, by about 0.8 eV for each Am atom, and tetravalent by 0.4. So it can make americium divalent where it really isn't.", "The ground state's moments on americium are the spins alone, without the orbital moments that spin–orbit coupling brings. In trivalent americium, the usual kind, the orbital moment cancels the spin, so americium may really have no moment.", "r²SCAN puts the filled 5f levels of americium too high and the empty ones too low, which can close a gap, and then makes its magnetic order unreliable.", "Without a U, r²SCAN can turn an insulating oxide or halide with moments into a metal.", "r²SCAN can give a metal moments that are too large, or that the real one lacks, and can choose the wrong order."], "values": {"band_gap_eV": 0.51, "gap_type": "indirect, but nearly direct", "valence_top_at": "L", "conduction_bottom_at": "Γ", "least_direct_gap_eV": 0.53, "least_direct_gap_at": "Γ", "band_gap_with_spin_orbit_eV": null}, "structure": {"cell": {"a": 6.042, "c": 7.5}, "sites": [["Ra", "1a", 0, 0, 0], ["Ra", "2d", "1/3", "2/3", 0.3279], ["Am", "1b", 0, 0, 0.5], ["Ta", "2d", "1/3", "2/3", 0.8383], ["O", "3e", 0.5, 0, 0], ["O", "6i", 0.1805, 0.8195, 0.6934]], "relaxed_in": "r²SCAN", "starting_structure": "a guess, made by putting other elements into another crystal's structure, with its cell estimated from like compounds, by learned potentials and a fit to DFT's volumes"}, "ground_state": {"method": "r²SCAN", "program": "our DFT code", "energy_above_hull_meV_per_atom": 0, "band_gap_eV": 0.0, "band_gap_with_spin_orbit_eV": 0.0, "magnetic_order": "ferromagnetic"}, "notes_on_the_results": {"notes": ["Both edges belong to the majority spin.", "The structure was relaxed as a metal's, since r²SCAN leaves it no gap.", "The remaining notes are on the crystal's structure and ground state.", "Spin–orbit coupling takes the ground state's density of states at the Fermi level from 0.16 to 0.20 per eV per atom."]}, "run_times": {"this_property": ["Our DFT code, HSE06 single point with band energies, 2 runs (15 atoms, 72 k-points, spin-polarised): 3.5 min (bands at 1 k-point) and 9.2 min (bands at 3 k-points) on 32 vCPUs (Intel Xeon).", "Our DFT code, PBEsol+U single point (15 atoms, 18 k-points, spin-polarised): 17 s on 4 vCPUs (Intel Xeon).", "Our DFT code, HSE06 single point (15 atoms, 72 k-points, spin-polarised): 54 min on 16 vCPUs (Intel Xeon).", "Together these used 21 vCPU-hours."]}}